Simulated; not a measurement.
{"formula": "SrNbNiAs2", "space_group": "I-4m2", "property": "Bader charges", "method": {"name": "r²SCAN, with Bader's analysis of the density", "program": "our DFT code", "known_error": "In our tests on over 100 crystals, our DFT code's and VASP's mean charges of an element differed by 0.01 e in the median, and by about 0.3 e at most, in perchlorates, where our DFT code's match a calculation with all the electrons."}, "notes": ["A Bader charge is not an oxidation state: in a salt it's usually smaller, and in an alloy it also counts how the atoms share the space.", "Our own script averages the atoms' charges, and gives any maximum of the density on a bond between two like atoms of a non-metal or metalloid to those atoms.", "Electrons between the atoms, as in an electride, count as an atom's unless the density has a maximum there."], "caution": "The crystal's structure or ground state is in some doubt; see the notes after the results.", "values": {"mean_charges_e": {"Sr": 1.45, "Nb": 1.18, "Ni": -0.18, "As": -1.22}, "mean_basin_volumes_Å3": {"Sr": 19.6, "Nb": 15.6, "Ni": 15.0, "As": 27.0}}, "structure": {"cell": {"a": 3.985, "c": 13.129}, "sites": [["Sr", "2a", 0, 0, 0], ["Nb", "2c", 0, 0.5, 0.25], ["Ni", "2d", 0, 0.5, 0.75], ["As", "4e", 0, 0, 0.3657]], "relaxed_in": "r²SCAN", "starting_structure": "a calculated one from the Alexandria database"}, "ground_state": {"method": "r²SCAN", "program": "our DFT code", "energy_above_hull_meV_per_atom": 85, "magnetic_order": "ferromagnetic", "kind_of_order_is_decided_in_this_method": false}, "notes_on_the_results": {"notes": ["The remaining notes are on the crystal's structure and ground state.", "The magnetic order is undecided, since the lowest states are too close to rank with confidence. DFT often gives a metal weak moments that the real one lacks, so this one's may not be real."]}, "run_times": {"this_property": ["Our DFT code, r²SCAN single point with Bader charges (5 atoms, 972 k-points, spin-polarised): 2.4 min on 4 vCPUs (Intel Xeon)."]}}